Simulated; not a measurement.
{"material": "amorphous Si₆₄Al₂₇Ca₉ oxynitride with 23% N", "nominal_atomic_percent": {"Al": 10.42, "Ca": 3.47, "N": 14.13, "O": 47.29, "Si": 24.69}, "how_its_cells_were_made": "The learned potential PET-MAD-S 1.6 cooled 6 melts of about 98 atoms (starting temperature 3500 to 4100 K) at 77 to 90 K/ps, with its pressure corrected to DFT's, to 45% of their starting temperature, and then to 300 K in a few ps. VASP, in r²SCAN+rVV10 without spin, then relaxed each glass's atoms and volume at 0 K. Springs kept the hot anions from pairing. So fast a quench leaves more disorder than a real glass has, and the composition may really crystallise or unmix.", "cell": "Number 6 of 6. One cell's values scatter about the glass's.", "atoms_in_the_cell": {"Al": 10, "Ca": 4, "N": 14, "O": 46, "Si": 24}, "structure": {"method": "A learned potential's quench, last relaxed in r²SCAN+rVV10 by our DFT code.", "cubic_cell_side_angstrom": 10.74, "positions_angstrom": {"Al": [[7.19, 8.11, 5.33], [10.1, 1.04, 4.16], [6.79, 1.71, 10.54], [5.92, 2.12, 6.34], [0.4, 6.56, 5.27], [7.74, 6.86, 1.3], [10.35, 9.42, 6.59], [1.49, 9.98, 2.35], [0.4, 4.3, 0.1], [10.63, 1.39, 7.27]], "Ca": [[9.82, 8.45, 3.09], [3.99, 7.18, 3.45], [7.1, 4.44, 9.26], [4.65, 3.21, 2.93]], "N": [[8.29, 1.48, 4.1], [8.34, 2.67, 10.7], [0.42, 2.42, 0.16], [0.32, 8.38, 5.26], [1.73, 1.44, 6.66], [2.15, 1.1, 2.05], [2.4, 6.79, 5.36], [10.4, 5.54, 3.94], [0.21, 2.58, 3.83], [5.22, 1.87, 1.07], [7.8, 8.93, 1.9], [8.01, 4.37, 4.89], [9.67, 0.3, 5.95], [6.72, 10.72, 0.15]], "O": [[5.11, 7.16, 8.77], [7.89, 5.2, 0.45], [6.8, 0.63, 6.36], [2.8, 9.59, 6.05], [10.4, 3.1, 6.89], [7.81, 6.14, 2.89], [6.99, 3.27, 7.15], [2.78, 8.43, 9.45], [1.77, 0.1, 10.39], [2.93, 2.42, 4.35], [7.4, 3.44, 2.46], [9.81, 1.23, 8.83], [2.44, 8.91, 3.54], [9.22, 8.48, 7.48], [7.68, 9.69, 4.53], [9.91, 4.15, 1.71], [0.96, 5.88, 0.58], [5.99, 2.72, 4.61], [5.99, 6.87, 0.9], [7.72, 6.95, 8.89], [5.67, 2.44, 9.35], [2.86, 6.11, 8.13], [1.71, 3.9, 2.48], [8.5, 9.03, 10.01], [4.37, 5.35, 2.34], [3.0, 2.57, 10.44], [0.89, 8.57, 1.3], [5.1, 4.37, 0.02], [6.45, 8.33, 6.84], [6.03, 8.07, 3.95], [4.11, 10.07, 0.31], [8.84, 5.08, 7.43], [0.06, 10.46, 3.25], [3.39, 10.67, 8.39], [0.83, 10.08, 7.68], [5.49, 10.3, 2.61], [2.66, 4.17, 6.3], [4.26, 2.17, 6.64], [3.58, 6.39, 10.73], [10.65, 4.54, 9.2], [9.38, 0.28, 0.6], [8.55, 7.03, 5.15], [9.5, 7.17, 1.2], [0.59, 5.62, 6.83], [10.49, 7.48, 9.6], [6.46, 5.74, 6.97]], "Si": [[6.69, 9.31, 3.09], [9.06, 7.97, 8.98], [1.84, 1.56, 0.4], [1.76, 2.33, 3.17], [2.84, 2.55, 6.04], [7.5, 2.95, 4.02], [9.74, 1.61, 10.39], [0.18, 7.3, 0.46], [2.32, 5.69, 6.68], [2.27, 10.66, 7.18], [0.15, 4.13, 3.1], [8.04, 0.42, 5.41], [4.59, 2.8, 10.53], [7.59, 4.6, 6.5], [6.44, 7.13, 7.87], [10.34, 4.48, 7.66], [2.0, 8.53, 5.1], [5.31, 0.15, 1.06], [8.35, 3.86, 1.19], [8.14, 9.93, 0.53], [8.67, 5.74, 4.13], [3.04, 9.99, 9.81], [4.81, 5.78, 0.85], [3.57, 7.04, 9.26]]}}, "density": {"method": "The volume that VASP's r²SCAN+rVV10 gave after the learned potential's quench.", "known_error": "It was 4% from the measured density (root mean square) in 45 oxide glasses and dense films.", "g_per_cm3": 2.73}, "thermal_conductivity": {"method": "Calculated by the harmonic theory of Allen and Feldman, in r²SCAN+rVV10 without spin, by our plane-wave PAW DFT code. That relaxed the cell's atoms again at its volume, to 0.003 eV/Å, and found its force constants by perturbation theory, at 500 eV and Γ. They were interpolated to 4×4×4 wavevectors, with the long-ranged forces of the Born charges. A mode's diffusivity sums its couplings to the others by the heat flux, and we gave that sum's delta function a Gaussian's standard deviation of 1.6 meV, which is four spacings of the lower half of the modes. The modes have Bose–Einstein statistics, and the structure is frozen at every temperature. Anharmonicity, the long free paths of sound waves, any electrons' heat and a film's interfaces are left out.", "known_error": "It usually reads low, and it failed its check on films. For about 55 bulk oxide glasses at room temperature, it gave a median 0.8 of the measured value, and 0.65 to 1.1 for eight in ten. About a quarter of those were measured as diffusivities, which we multiplied by our own heat capacities. For 19 oxide and nitride films the median was 0.8 too, but that range was 0.5 to 1.6, and it predicted the changes between one laboratory's films no better than assuming none. In–Zn and In–Ga–Zn oxides read 0.45 to 0.75, and no oxide of Hf or Zr could be checked. Other temperatures are nearly unchecked, and the cold values can be much lower still, as Si₃N₄'s was at 100 K.", "at_300_k_w_per_m_k": 1.05, "along_x_y_and_z_at_300_k_w_per_m_k": [0.931, 1.22, 0.989], "by_temperature_w_per_m_k": {"100 K": 0.476, "150 K": 0.694, "200 K": 0.849, "250 K": 0.962, "300 K": 1.05, "400 K": 1.16, "500 K": 1.23, "600 K": 1.27}}, "dielectric_response": {"method": "Perturbation theory in r²SCAN+rVV10 by our DFT code, on a shifted 2×2×2 mesh, with the ions' part from the harmonic modes at Γ. One soft mode can dominate that part in a cell.", "known_error": "These weren't themselves checked against measurements. In 356 oxide cells both constants were a median 2% above those of a method in VASP, whose static constant erred by about 25% against measured oxides. That one was 1.6 to 1.8 times too high for five of nine films with much La or Zr, and only 0.4 to 0.6 of the four highest measured constants, those of Nb₂O₅, SrTa₂O₆, LaLuO₃ and a bismuth borate.", "electronic_dielectric_constant": 2.78, "static_dielectric_constant": 6.42, "mean_born_charges_e": {"Al": 2.69, "Ca": 2.37, "N": -2.08, "O": -1.79, "Si": 3.13}}, "run_times": ["r²SCAN+rVV10 relaxation, perturbation theory with a field and Allen–Feldman sums in our DFT code (98 atoms): 353 s on 16 vCPUs (AMD EPYC)."]}